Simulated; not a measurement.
{"formula": "Cu2SiSe3", "space_group": "Imm2", "property": "relaxed structure and formation energy", "method": {"name": "r²SCAN", "program": "dft", "known_error": "On compounds other than oxides and halides in our tests, it missed measured formation enthalpies by 0.06 eV per atom and volumes by 1.6% on average. Its competing phases and elements may have used any of our builds. Put on one zero, their energies agreed within 0.13 meV per atom in nine of ten, but about one magnetic run in fifty ended in another state."}, "notes": ["A learned potential took the relaxation's first steps, and DFT finished it. No distortion of lower symmetry was looked for, except any that an order of spins or orbitals brings, so the crystal may be unstable against one.", "The hull is built from a list of measured and predicted phases of these elements, in the same method. Most of those were relaxed by a learned potential and then loosely by DFT, which in a few left the potential's cell as it was.", "In our tests the cohesive energies of 22 transition metals missed by 0.4 eV per atom on average, and a compound carries its elements' errors in proportion.", "A label such as Se1 counts that element's sites, in the structure's order.", "The formation energy is relative to fcc Cu, diamond Si and trigonal Se.", "r²SCAN puts Cu's and Ag's filled d levels too high, so such a compound's gap is typically 0.6 to 1.1 eV too narrow, and can close."], "caution": "Some of these results are doubtful; see the notes after them.", "values": {"formation_energy_eV_per_atom": -0.346, "energy_above_hull_meV_per_atom": 27, "cohesive_energy_eV_per_atom": 3.69, "band_gap_eV": 0.0, "states_at_fermi_level_per_eV_per_atom": 0.05, "unenhanced_sommerfeld_coefficient_mJ_per_K2_per_mol_of_atoms": 0.13, "density_g_per_cm3": 5.24, "volume_Å3_per_atom": 20.72, "magnetic_order": "none", "dimensions_of_bonding": 3, "is_polar": true, "nearest_neighbours_Å": {"Si–Se": 2.26, "Cu–Se": 2.38}, "neighbours": {"Cu": "4 Se (2 at 2.38, 1 at 2.41 and 1 at 2.42 Å) [CuSe₄ tetrahedron]", "Si": "4 Se (2 at 2.26 and 2 at 2.43 Å) [SiSe₄ tetrahedron, angles 106 to 116°]", "Se1": "2 Cu at 2.42 Å and 2 Si at 2.43 Å", "Se2": "1 Si at 2.26 Å and 3 Cu (2 at 2.38 and 1 at 2.41 Å)"}, "shortest_distances_of_other_pairs_Å": {"Cu–Si": 3.75, "Cu–Cu": 3.79, "Si–Si": 3.89}, "lowest_mixture_of_other_formulas": [{"formula": "Cu3SiSe4", "space_group": "I-42m", "share_of_atoms": 0.762, "formation_energy_eV_per_atom": -0.36, "structure_is_from": "OQMD"}, {"formula": "SiSe2", "space_group": "P2_1/c", "share_of_atoms": 0.179, "formation_energy_eV_per_atom": -0.526, "structure_is_by_analogy": true}, {"formula": "Cu4Si", "space_group": "P2_13", "share_of_atoms": 0.059, "formation_energy_eV_per_atom": -0.081, "structure_is_from": "our own calculations"}], "energy_above_that_mixture_meV_per_atom": 27}, "measured": ["Measured on Cu2SiSe3 (β, monoclinic, Cc): density 5.237 g/cm³ (X-ray density).", "Measured on Cu2SiSe3 (β, monoclinic, Cc): density 5.15 g/cm³."], "structure": {"cell": {"a": 3.888, "b": 11.549, "c": 5.536}, "sites": [["Cu", "4d", 0, 0.3357, 0], ["Si", "2a", 0, 0, 0.034], ["Se", "2b", 0, 0.5, 0.2715], ["Se", "4d", 0, 0.1655, 0.2514]], "relaxed_in": "r²SCAN", "before_relaxation": {"source": "a calculated one from the Open Quantum Materials Database", "space_group": "Imm2", "cell": {"a": 3.943, "b": 11.656, "c": 5.566}, "sites": [["Cu", "4d", 0, 0.3346, 0], ["Si", "2a", 0, 0, 0.0326], ["Se", "2b", 0, 0.5, 0.2712], ["Se", "4d", 0, 0.1656, 0.2536]]}}, "notes_on_the_results": {"notes": ["The states at the Fermi level are averaged over about 0.1 eV. Its bands overlap so little that this average may be what gives it most of them, so they and the Sommerfeld coefficient are only rough.", "Through its 4 Se, Cu shares corners with 7 Cu (Cu–Se–Cu 103 to 110°) and 5 Si. Through its 4 Se, Si shares corners with 10 Cu and 2 Si (Si–Se–Si 106°).", "Another structure of this formula, one from the Materials Project in space group Cc, lies 8 meV per atom below the crystal. That structure has a formation energy of −0.354 eV per atom and 20.7 Å³ per atom, and is listed with 12 atoms in its primitive cell. On its own mesh of k-points, that structure's gap is 0.7 eV in r²SCAN (a full calculation, which looks between those k-points, may find it up to 1 eV narrower, or closed). The Materials Project or the COD lists a sample in that space group.", "The SiSe₂ in the mixture lies 9 meV per atom below a measured form, which is in space group Ibam (COD 2107125).", "The relaxed crystal is itself among the listed phases, one built by analogy with a form of Cu₂GeSe₃.", "No lower state came from starting with parallel spins.", "It has no gap, as the valence and conduction bands overlap, by at least 0.06 eV."]}, "run_times": {"relaxation_and_ground_state": ["The learned potential PET-MAD, first guess at the structure, which DFT may not use (6 atoms): 14 s on 4 vCPUs (AMD EPYC).", "r²SCAN single point, 5 runs (6 atoms): from 9 s (243 k-points, light settings) to 28 s (960 k-points) on 4 vCPUs (AMD EPYC), summing to 81 s.", "r²SCAN relaxation (6 atoms, 320 k-points, 6 steps): 31 s on 4 vCPUs (AMD EPYC).", "r²SCAN single point with band energies, 2 runs (6 atoms, 360 k-points): 19 s (bands at 307 k-points) and 29 s (bands at 1,009 k-points) on 16 vCPUs (AMD EPYC).", "r²SCAN single point with band energies (6 atoms, 360 k-points, bands at 34 k-points): 23 s on 4 vCPUs (AMD EPYC).", "Together these used 23 vCPU-minutes."]}}